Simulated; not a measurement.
{"formula": "TlAlSnTe3", "space_group": "Cmcm", "property": "electric field gradients and quadrupole couplings", "method": {"name": "r²SCAN+rVV10", "program": "dft", "known_error": "In our tests on 74 crystals, 83 quadrupole couplings of various elements lay typically 10% from the measured ones, and within 25% four times in five, though small ones can be far off."}, "notes": ["The gradients are for atoms at rest. Vzz is the tensor's principal value of largest size. A coupling is the size of eQVzz/h, for the isotope's tabulated quadrupole moment Q (Stone, IAEA, INDC(NDS)-0833, 2021). A site's number counts its element's sites in the structure's order.", "Spin–orbit coupling is left out, which can move the gradients at and beside Tl, Sn and Te. In our tests it moved some heavy elements' by next to nothing, and Bi's in Bi₂Se₃ by over half.", "We haven't compared a gradient at Tl with measurement, so the known error doesn't cover it.", "The remaining notes are on the crystal's structure and ground state.", "The ground state's two gaps alone don't show whether spin–orbit coupling has inverted the bands."], "caution": "The crystal's structure or ground state is in some doubt; see the notes after the results.", "values": {"sites": {"Tl": {"Vzz_1e21_V_per_m2": 3.61, "asymmetry": 0.66}, "Al": {"Vzz_1e21_V_per_m2": -1.78, "asymmetry": 0.5, "Vzz_axis": "along c", "isotope": "27Al", "quadrupole_coupling_size_MHz": 6.3, "highest_NQR_line_MHz": 1.81}, "Sn": {"Vzz_1e21_V_per_m2": 3.62, "asymmetry": 0.23}, "Te1": {"Vzz_1e21_V_per_m2": 12.5, "asymmetry": 0.64}, "Te2": {"Vzz_1e21_V_per_m2": 10.6, "asymmetry": 0.5}}}, "structure": {"cell": {"a": 4.383, "b": 15.079, "c": 11.916}, "sites": [["Tl", "4c", 0, 0.2487, 0.25], ["Al", "4c", 0, 0.545, 0.25], ["Sn", "4a", 0, 0, 0], ["Te", "4c", 0, 0.9358, 0.25], ["Te", "8f", 0, 0.3593, 0.569]], "relaxed_in": "r²SCAN+rVV10", "starting_structure": "a calculated one from the Open Quantum Materials Database"}, "ground_state": {"method": "r²SCAN+rVV10", "program": "dft", "energy_above_hull_meV_per_atom": 51, "magnetic_order": "none"}, "notes_on_the_results": {"notes": ["By Löwdin's projections, Al's p orbital along the axis of Vzz holds 0.63 electrons, and the two across it 0.60 each on average. These counts move charge from anions to cations, so they compare only between sites with like neighbours, and to about 0.03 electron. In our tests an imbalance of under 0.2 electron followed the gradient poorly.", "The remaining notes are on the crystal's structure and ground state.", "In r²SCAN+rVV10, a gap as narrow as this crystal's is often half the real one, or less."]}, "run_times": {"this_property": ["r²SCAN+rVV10 single point with electric field gradients (12 atoms, 120 k-points): 59 s on 4 vCPUs (Intel Xeon).", "r²SCAN+rVV10 single point (12 atoms, 120 k-points): 84 s on 4 vCPUs (Intel Xeon).", "Together these used 9.5 vCPU-minutes."]}}